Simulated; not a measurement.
{"formula": "Mg4Ag2ZnGa2", "space_group": "P-1", "property": "plasma frequency and Fermi velocity", "method": {"name": "r²SCAN", "program": "The DFT code and BoltzTraP2 26.3.1", "known_error": "In our tests on 28 metals, its plasma frequencies missed the measured ones by 13% in the median and were mostly too high, most of all in the magnets Fe and FeSn, at 1.7 and 2.6 times the measured."}, "notes": ["BoltzTraP2 interpolated the bands from 14822 irreducible k-points. The sums over the Fermi surface are at 300 K, without spin–orbit coupling. The plasma frequency is Drude's, unscreened. All electrons are taken to have one mean free path λ, which isn't calculated. Correlations that make electrons heavier are left out."], "values": {"plasma_frequency_eV": 5.39, "rms_fermi_velocity_1e5_m_per_s": 9.16, "resistivity_times_mean_free_path_1e-16_ohm_m2": 16.6, "lowest_plasma_frequency_eV": 4.83, "highest_plasma_frequency_eV": 6.29, "resistivity_times_mean_free_path_along_best_axis_1e-16_ohm_m2": 13.0, "resistivity_times_mean_free_path_along_worst_axis_1e-16_ohm_m2": 19.5}, "structure": {"cell": {"a": 4.957, "b": 5.029, "c": 7.083, "alpha": 78.82, "beta": 74.71, "gamma": 81.95}, "sites": [["Mg", "2i", 0.1652, 0.5974, 0.7632], ["Mg", "2i", 0.2614, 0.7426, 0.3043], ["Ag", "2i", 0.4028, 0.2466, 0.089], ["Zn", "1a", 0, 0, 0], ["Ga", "2i", 0.3034, 0.1916, 0.503]], "relaxed_in": "r²SCAN", "starting_structure": "a calculated one from the Alexandria database"}, "ground_state": {"method": "r²SCAN", "program": "dft", "energy_above_hull_meV_per_atom": 81, "magnetic_order": "none"}, "notes_on_the_results": {"notes": ["The plasma frequency is 6.29 eV at 14° from [01−1], 4.92 at 8° from the normal to the bc plane and 4.83 at 9° from [011], with a root mean square of 5.39. On their own k-mesh, these sums have 0.24 states per eV and atom at the Fermi level.", "The resistivity times λ is 13.0 × 10⁻¹⁶ Ω m² at 15° from [01−1], 19.1 at 17° from a and 19.5 at 2° from [1−1−1], with a harmonic mean of 16.6."]}, "run_times": {"this_property": ["r²SCAN single point with band energies, 18 runs (9 atoms, 288 k-points): from 11 s (bands at 677 k-points) to 73 s (bands at 1,853 k-points) on 16 vCPUs, summing to 9.4 min.", "BoltzTraP2, band interpolation and Boltzmann transport, 3 runs (9 atoms, 4 bands): from 9 s (677 irreducible k-points) to 20 s (1,882 irreducible k-points) on 4 vCPUs (AMD EPYC), summing to 39 s.", "BoltzTraP2, band interpolation and Boltzmann transport, 2 runs (9 atoms, 4 bands): 69 s (5,072 irreducible k-points) and 8.4 min (14,822 irreducible k-points) on 32 vCPUs.", "Together these used 7.6 vCPU-hours."]}}